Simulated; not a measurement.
{"formula": "AgMgAsO4", "space_group": "I-4", "property": "point defect", "of": {"defect": "N on O's site"}, "method": {"name": "DD-RSH-CAM supercell at one k-point, with the atoms held where r²SCAN left them after a search in PBEsol, and corrected for its size", "program": "VASP 6.6.1, with our DFT code for the band gap and the permittivities, and pydefect 0.10.1 for the correction", "known_error": "Four deep acceptors' levels were 0.4 to 1.2 eV deeper than measured."}, "notes": ["Charges from +1 to −1 were calculated, in a supercell of 56 atoms whose images lie 10.5 Å apart. There, at one mean-value k-point, away from Γ, VASP relaxed ten defect structures with PBEsol, and then, with r²SCAN, the best at each charge that the defect held. A relaxation stops, often at its first step in the second functional, once it is predicted to gain under 4 meV more in the first or 8 meV in the second, and that gain is counted. One that runs out of steps may have up to 50 meV left. The size correction (after Kumagai and Oba) uses a static permittivity of 5.5 to 7.8 by axis.", "Only the nearest neighbours are listed, so longer bonds may be left out.", "In our tests on nine oxides of Zn, Cd or main-group metals, DD-RSH-CAM's gap was always wider than the measured one, by 0.7 eV on average. So this gap may be too wide, and levels may lie nearer one edge or both than is given.", "The remaining notes are on the crystal's structure and ground state.", "r²SCAN puts Cu's and Ag's filled d levels too high, so such a compound's gap is typically 0.8 to 1.5 eV too narrow, and can close."], "caution": "Some of these results are doubtful; see the notes after them.", "values": {"host_band_gap_eV": 6.16, "stable_charges": [0, -1], "further_charges_may_be_stable": true, "transition_levels": [{"charges": "0/-1", "above_valence_band_eV": 4.07, "below_conduction_band_eV": 2.09}]}, "structure": {"cell": {"a": 5.25, "c": 7.857}, "sites": [["Ag", "2a", 0, 0, 0], ["Mg", "2b", 0, 0, 0.5], ["As", "2c", 0, 0.5, 0.25], ["O", "8g", 0.1494, 0.2806, 0.3713]], "relaxed_in": "r²SCAN", "starting_structure": "a calculated one from the Alexandria database"}, "ground_state": {"method": "r²SCAN", "program": "our DFT code", "energy_above_hull_meV_per_atom": 55, "magnetic_order": "none"}, "notes_on_the_results": {"notes": ["VASP then ran DD-RSH-CAM on three of the defect's structures and on the perfect cell, with the atoms held. Those are the states that were stable in r²SCAN or might become so, and the hybrid hasn't tested any other charge. The valence-band top is the perfect cell's highest level, moved by r²SCAN's step from its k-point to the true top, and the gap of 6.2 eV is DD-RSH-CAM's by our DFT code. DD-RSH-CAM's share of exact exchange falls from 100% at short range to 35% at long range, which is the inverse of the crystal's electronic permittivity, and is half way between at 0.4 Å.", "As the Fermi level rises through the gap, the defect's charge goes from 0 to −1. (0/−1) lies 4.07 eV above the valence-band top and 2.09 eV below the conduction-band bottom. No positive state was found to be stable in the gap (but no starting structure put a second hole into the first one's distortion).", "Counting from the valence-band top, the study from r²SCAN's energies, in HSE06's gap of 3.5 eV, has (0/−1) at 2.33 eV. That puts (0/−1) 1.19 eV below HSE06's conduction-band bottom. That study's energy at a charge of 0 isn't plain r²SCAN's, whose self-interaction tends to spread a carrier. The trapped hole's energy is taken from its orbital, as calculated in the same structure without that carrier.", "At a charge of −1, it has 1 As at 1.71 Å, 1 Mg at 1.98 Å and 1 Ag at 2.15 Å, where O had 1 As at 1.69 Å and 1 Mg at 1.95 Å, and lies 0.3 Å off the site. At a charge of 0, with one unpaired electron and 80% of the atoms' spin on one N, it has 1 As at 1.76 Å, 1 Mg at 2.04 Å and 1 Ag at 2.10 Å, where O had 1 As at 1.69 Å and 1 Mg at 1.95 Å.", "At a charge of 0, DD-RSH-CAM leaves a force of 2.0 eV/Å, net of any in the perfect cell, on an atom, so that state might gain up to some tenths of an eV by relaxing. With self-interaction taken out, the study in r²SCAN traps a hole 2.33 eV from the valence-band top, at a charge of 0. Methods can differ by half an eV or more on such a carrier, even on one structure.", "At a charge of +1 at least one starting structure didn't settle, or rearranged the whole cell, and is left out. At a charge of +1, r²SCAN's own state would be stable. It is left out, since this method can't put a further hole's energy on the same footing as the trapped first one's, so the defect may well turn positive."]}, "run_times": {"this_property": ["Our DFT code, r²SCAN DFPT permittivity and Born charges with their ground state (7 atoms, 5×5×5 k-mesh, further k-points of its own for the field's response): 24 s on 4 vCPUs (AMD EPYC).", "Our DFT code, RPA@r²SCAN dielectric matrix at one q-point with its ground state (7 atoms, 9 k-points, 972 empty bands, 150 eV screening cutoff): 10 s on 16 vCPUs (AMD EPYC).", "Our DFT code, DD-RSH-CAM single point (7 atoms, 5×5×5 k-mesh): 41 s on 16 vCPUs (Intel Xeon).", "Our DFT code, DD-RSH-CAM's screened stand-in single point with band energies (7 atoms, 5×5×5 k-mesh, bands at 1 k-point): 55 s on 16 vCPUs (Intel Xeon).", "Our DFT code, r²SCAN single point (7 atoms, 72 k-points): 6 s on 4 vCPUs (AMD EPYC).", "Our DFT code, HSE06 single point with band energies (7 atoms, 5×5×5 k-mesh, bands at 1 k-point): 24 s on 16 vCPUs (AMD EPYC).", "Our DFT code, r²SCAN single point with band energies (7 atoms, 6×6×6 k-mesh, bands at 4 k-points): 8 s on 4 vCPUs (AMD EPYC).", "Our DFT code, r²SCAN DFPT Γ-point phonons, permittivity and Born charges with their ground state (7 atoms, 5×5×5 k-mesh, further k-points of its own for the field's response): 15 s on 16 vCPUs (AMD EPYC).", "pydefect, finite-size charge corrections, 16 runs: 2 to 3 s each on 4 vCPUs, summing to 33 s.", "Its runs, timed or not, include those on the perfect crystal, and the semilocal search for the defect's structures."]}}